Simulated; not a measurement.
{"title": "Further dissociation, on bare W(110): first SiH₂Cl₂ dissociates at its bond to Cl; and in this step the fragment gives Cl to the face", "sort": "further dissociation", "process": "Steps of this sort occur in chemical vapour and atomic layer deposition. These molecules and this surface are one of many combinations that were calculated for comparison, and need not be a working process.", "equation": "SiH₂Cl* → SiH₂* + Cl*", "notation": "A star marks what is bound to the surface.", "surface": "bare W(110), carrying the product of SiH₂Cl₂ → SiH₂Cl* + Cl*. Its Si atom is bonded to three W of the face's own", "molecules": ["SiH₂Cl₂, dichlorosilane (DCS)"], "series": [{"series": "on several surfaces: first SiH₂Cl₂ dissociates at its bond to Cl; and in this step the fragment gives Cl to the face", "what_changes": "the surface", "here": "bare W(110)"}, {"series": "on bare W(110): SiH₂Cl₂ loses one Cl after another, the first as it arrives from the gas", "what_changes": "the number of ligands already lost", "here": 1}], "method": {"slab": "The slab was cut from the bulk crystal, with 4 atomic layers. The lowest 2 are held at the bulk's places. The cell has r²SCAN+rVV10's own lattice constants. For this record DFT relaxed all but the 32 held atoms of the slab's 69 (W₆₄SiH₂Cl₂), in a periodic cell of 10.95 by 10.95 Å at 109° (1.13 nm²) that is 22.5 Å high.", "dft": "Plane-wave PAW DFT in our DFT code, with a cutoff of 510 eV (around which the plane waves fade out), a 3×3 mesh of k-points centred on Γ, Gaussian smearing of 0.2 eV and a dipole correction. Structures were converged on r²SCAN+rVV10's own forces, to 0.03 eV/Å unless a doubt says otherwise, by our optimiser, in which a learned potential only chooses the next point. Each energy is then a single point with a search for lower electronic states, magnetic ones included. The values in rev-vdW-DF2 and RPBE are such single points on r²SCAN+rVV10's structures, and not those methods' own minima or saddles. RPBE has no dispersion term, so can put a state that dispersion binds, as it does a large adsorbed molecule, far too high.", "search": "Paths were searched with the potential PET-MAD (PET-MAD-S 1.6, learned from r²SCAN without spin), with D3(BJ) added. From 3 choices of reacting atoms it relaxed 224 poses with the bonds half made, tried to climb from 34 of them to saddles, and drove the bonds from 20 other starts, and found 11 paths, repeats included. The choices were of these sorts: towards a WH bonded to one Si and ten W; towards a W atom bonded to one Si and ten W. A second learned potential made 155 further searches for saddles. The path that is given began as the second potential's proposal. 6 of the lowest paths were then tried in DFT. The record gives one that runs downhill from the gas if there is one, and otherwise the lowest, preferring those without side reactions. Each saddle has a negative curvature in DFT, and was followed down on both sides. A lower path, or another reaction altogether, may exist.", "zero_point_terms": "They are harmonic, from the vibrations of 7 atoms at and around the reacting bonds, with all the others held. Each is for r²SCAN+rVV10's own states, and needn't suit a method whose value is between others.", "warnings": "The optimiser's points go through the program's interface for dynamics, which can warn of a trajectory's energy whenever the search jumps to an unrelated structure. A real change of electronic state at a given structure shows against its single point, and is then listed as a doubt."}, "known_errors": ["This sort of step hasn't been checked against measurements. Where 17 of our saddles' energies from the gas were set against experiments, mostly for small molecules on silicon and metals, r²SCAN+rVV10 was off by 0.38 eV on average (70% of their mean size), and too low in 16. On the same structures the error was 0.30 eV (55%) in rev-vdW-DF2, 0.28 eV (51%) in RPBE.", "In 97 random steps of this kind, searched with one potential, a second search with twice the tries found a path more than 0.1 eV lower, or one with no barrier, in 16, where barriers averaged 0.9 eV. Three slower ones hadn't ended, and neither search can find a mechanism that wasn't among its routes.", "On our structures, mostly of non-metals, VASP's single points repeated 133 of r²SCAN+rVV10's barriers to 0.008 eV on average (1% of their mean size), and 159 reaction energies to 0.012 eV (1%). A finer k-mesh moved such values by under 0.01 eV on average (under 1%), and by 0.17 eV at most.", "Energies are electronic ones, extrapolated to no smearing, with no zero-point, thermal or entropy terms and no spin–orbit coupling. They hold for this slab and coverage, and the slab's size wasn't varied for this case."], "doubts": ["Some of these results are doubtful; see the notes after them."], "reacting_bonds": {"site_and_mechanism": "towards a W atom bonded to one Si and ten W", "bonds_to_break": ["Si65–Cl68"], "pairs_that_the_search_drew_together": ["Cl68–W55"]}, "outcome": "One saddle was found on the path.", "values": [{"quantity": "barrier, for a later part of the step", "definition": "The energy of the saddle less that of the path's start. In RPBE, another of the path's saddles or minima gives a larger value, which is the one given.", "eV": null, "withheld_because": ["What the step parts has already parted in the path's start, and lies closer again at the saddle. So the path doesn't climb from the step's reactant, and that saddle may be a later rearrangement's."]}, {"quantity": "reverse barrier, for a part of the step", "definition": "The energy of the saddle less that of the path's end.", "eV": null, "withheld_because": ["What the step parts has already parted in the path's start, and lies closer again at the saddle. So the path doesn't climb from the step's reactant, and that saddle may be a later rearrangement's."]}, {"quantity": "reaction energy", "definition": "The energy of the path's end less that of the surface before the step. It's negative where the step releases energy. The product is the minimum in which this path ends, and may not be the lowest.", "eV": {"r²SCAN+rVV10": -0.88, "rev-vdW-DF2": -0.82, "RPBE": -0.52}, "agreement": "The slab's 2 methods with dispersion agree on the sign, and span 0.06 eV, or 7% of r²SCAN+rVV10's value. RPBE, without dispersion, has the same sign as r²SCAN+rVV10.", "zero_point_term_to_add_eV": {"r²SCAN+rVV10": 0.02}}], "notes": ["A separate search over sites and conformers found no product of this equation alone that lies more than 0.05 eV below this path's.", "The first search's path had its top at +0.43 eV from the surface before the step in r²SCAN+rVV10, and a saddle at which none of the step's bonds was clearly changing. So the search was repeated from another seed. That gave a path whose saddles and end reach +0.34 eV, and whose last energy, with any further reactions, is -0.21 eV. It was less sound or not clearly better, so this record gives the first. The first's last energy is -0.88 eV.", "No rate is given, since the barrier or the vibrations that were calculated don't support one."], "states": {"about": "All of these are r²SCAN+rVV10's, unless a key names another method. An atom's number is its place in the cell, and a bonded neighbour is any atom within about 1.3 times the sum of the covalent radii, which at a saddle can be a mere contact. Energies count from the surface before the step, with any arriving gas far away. An imaginary wavenumber is from DFT's curvature along a direction that the optimiser's model gave, so its size is a lower limit. Stiff vibrations are the harmonic ones above 1300 cm⁻¹, of the atoms around the reacting bonds alone. A d band's centre is taken from 10 eV below the Fermi level to 5 eV above. The dipole is the whole cell's, and is positive where its positive end is on top.", "in_order": [{"state": "the surface before the step", "is": "a minimum", "energy_eV": 0.0, "lengths_Å": {"Si65–Cl68": 2.05, "Cl68–W55": 4.29}, "stiff_vibrations_per_cm": [1655, 1659], "bonded_neighbours_Å": {"W55": "Si65 2.61, 10 W at 2.72 to 3.18", "Si65": "H66 1.75, H67 1.75, Cl68 2.05, W56 2.48, W51 2.48, W55 2.61", "Cl68": "Si65 2.05"}, "bader_charges_e": {"W55": 0.09, "Si65": 1.18, "Cl68": -0.76}, "work_function_eV": 4.87, "d_band_centres_from_the_fermi_level_eV": {"W55": -0.28}, "dipole_e_Å": 0.14}, {"state": "the path's start", "is": "a minimum", "energy_eV": -0.17, "lengths_Å": {"Si65–Cl68": 3.03, "Cl68–W55": 2.8}, "stiff_vibrations_per_cm": [1625, 2200], "bonded_neighbours_Å": {"W55": "10 W at 2.69 to 3.20, Cl68 2.80", "Si65": "H66 1.48, H67 1.72, W56 2.44, W52 2.50, W51 2.60", "Cl68": "W50 2.45, W51 2.60, W55 2.80"}, "bader_charges_e": {"W55": 0.09, "Si65": 0.87, "Cl68": -0.63}, "work_function_eV": 4.5, "dipole_e_Å": 0.36, "other_bonds_since_the_reactants": "W50–Cl68, W51–Cl68 and W52–Si65 formed, and W51–H66 and W55–Si65 parted"}, {"state": "the saddle", "is": "a saddle", "energy_eV": 0.43, "lengths_Å": {"Si65–Cl68": 2.29, "Cl68–W55": 2.61}, "imaginary_wavenumber_per_cm": 95, "stiff_vibrations_per_cm": [1603, 2184], "bonded_neighbours_Å": {"W55": "Cl68 2.61, 10 W at 2.71 to 3.22", "Si65": "H66 1.49, H67 1.70, Cl68 2.29, W56 2.47, W52 2.65, W51 2.68", "Cl68": "Si65 2.29, W55 2.61"}, "bader_charges_e": {"W55": 0.19, "Si65": 1.29, "Cl68": -0.69}, "work_function_eV": 4.68, "dipole_e_Å": 0.25, "other_bonds_since_the_reactants": "W52–Si65 formed, and W51–H66 and W55–Si65 parted"}, {"state": "the path's end", "is": "a minimum", "energy_eV": -0.88, "lengths_Å": {"Si65–Cl68": 3.88, "Cl68–W55": 2.5}, "stiff_vibrations_per_cm": [1654, 2188], "bonded_neighbours_Å": {"W55": "Cl68 2.50, 10 W at 2.70 to 3.22, Si65 2.82", "Si65": "H66 1.49, H67 1.74, W56 2.47, W51 2.47, W52 2.79, W55 2.82", "Cl68": "W55 2.50, W59 2.56, W54 2.56"}, "bader_charges_e": {"W55": 0.28, "Si65": 0.75, "Cl68": -0.64}, "work_function_eV": 4.57, "dipole_e_Å": 0.32, "other_bonds_since_the_reactants": "W54–Cl68 and W59–Cl68 formed, and W51–H66 parted"}]}, "structures": {"about": "Positions in Å of the reacting groups and the atoms that hold them, with the vacuum along +z. The slab is periodic in its plane, so two bonded atoms may be printed a cell apart. The minima and saddles are r²SCAN+rVV10's.", "the path's start": "W50 6.40 -2.63 12.66; W51 5.43 0.00 12.73; W52 4.56 2.57 12.76; W54 9.16 -2.60 12.63; W55 8.25 -0.02 12.67; W56 7.33 2.64 12.68; W59 10.94 0.01 12.64; Si65 6.07 1.74 14.56; H66 6.14 1.52 16.03; H67 7.63 2.47 14.48; Cl68 6.69 -1.23 14.65", "the saddle": "W50 6.37 -2.61 12.61; W51 5.43 -0.03 12.67; W52 4.59 2.53 12.73; W54 9.11 -2.61 12.62; W55 8.22 -0.05 12.72; W56 7.33 2.63 12.66; W59 10.94 0.01 12.63; Si65 6.20 1.64 14.62; H66 5.87 2.01 16.01; H67 7.66 2.49 14.46; Cl68 7.46 -0.19 15.21", "the path's end": "W50 6.38 -2.61 12.63; W51 5.44 -0.05 12.65; W52 4.61 2.52 12.73; W54 9.11 -2.61 12.67; W55 8.14 0.02 12.72; W56 7.33 2.63 12.68; W59 10.97 0.02 12.67; Si65 6.37 1.29 14.51; H66 6.36 1.27 15.99; H67 7.41 2.68 14.49; Cl68 9.54 -0.94 14.56"}, "notes_on_the_results": {"doubts": ["At the path's start Si65–Cl68 parted already. No saddle was located for that, and one may lie higher.", "At the saddle none of the step's own bonds is clearly forming or breaking: each is either well beyond a bond's length or little changed by the unstable mode, in which Cl68 moves most. So it's either a very loose saddle or that of another motion on the way, such as a group's turning. Values that rest on it are this path's, and a better path may lie lower."]}, "run_times": ["search for the lowest product with the learned potential PET-MAD and D3(BJ), 2 runs (69 atoms): 170 to 260 s each on 16 vCPUs (AMD EPYC).", "first guesses at the step's saddles with the learned potential PET-MAD and D3(BJ), 3 runs (69 atoms): 182 to 413 s each on 16 vCPUs (AMD EPYC, Intel Xeon).", "relaxations with a learned potential, and not DFT, 2 runs (69 atoms): 29 to 33 s each on one shared H100.", "checks of the proposed structures with the learned potential PET-MAD and D3(BJ), 4 runs (69 atoms): 13 to 45 s each on 8 vCPUs (AMD EPYC, Intel Xeon).", "r²SCAN+rVV10 relaxation in our DFT code, with the learned potential PET-MAD choosing the steps, 10 runs (64 to 69 atoms): 97 to 595 s each on 16 vCPUs (AMD EPYC, AMD EPYC 9755, Intel Xeon, Intel Xeon 6975P-C).", "r²SCAN+rVV10 single point in our DFT code, with a search for lower electronic states, 16 runs (64 to 69 atoms): 439 to 1,755 s each on 16 vCPUs (AMD EPYC, Intel Xeon, Intel Xeon 6975P-C).", "r²SCAN+rVV10 relaxation of a molecule in our DFT code, with the learned potential PET-MAD choosing the steps (5 atoms): 16 s on 8 vCPUs (AMD EPYC).", "r²SCAN+rVV10 single point of a molecule in our DFT code, with a search for lower electronic states (5 atoms): 19 s on 8 vCPUs (AMD EPYC).", "search for the step's paths with the learned potential PET-MAD and D3(BJ), 2 runs (69 atoms): 1,625 to 2,552 s each on 16 vCPUs (AMD EPYC).", "searches for saddles and their ends with a learned potential, and not DFT, 6 runs (69 atoms): 12 to 110 s each on one shared H100.", "turning groups about their bonds, with no energies, 2 runs: 2 to 3 s each on 4 vCPUs (AMD EPYC).", "r²SCAN+rVV10 search for saddles and their ends in our DFT code, with the learned potential PET-MAD choosing the steps, 2 runs (69 atoms): 9,365 to 11,894 s each on 16 vCPUs (AMD EPYC, Intel Xeon).", "rev-vdW-DF2 single point in our DFT code, with a search for lower electronic states, 2 runs (69 atoms): 534 to 560 s each on 16 vCPUs (AMD EPYC 9755, Intel Xeon).", "RPBE single point in our DFT code, with a search for lower electronic states, 2 runs (69 atoms): 520 to 674 s each on 16 vCPUs (Intel Xeon).", "rev-vdW-DF2 single points on 3 structures in our DFT code, with a search for lower electronic states (69 atoms): 1,285 s on 16 vCPUs (Intel Xeon 6975P-C).", "RPBE single points on 3 structures in our DFT code, with a search for lower electronic states (69 atoms): 1,429 s on 16 vCPUs (Intel Xeon).", "r²SCAN+rVV10 force constants by finite differences in our DFT code, 6 runs (69 atoms): 1,155 to 1,566 s each on 16 vCPUs (Intel Xeon).", "rev-vdW-DF2 single points on 2 structures in our DFT code, with a search for lower electronic states (69 atoms): 1,710 s on 16 vCPUs (Intel Xeon).", "RPBE single points on 2 structures in our DFT code, with a search for lower electronic states (69 atoms): 1,677 s on 16 vCPUs (Intel Xeon)."]}